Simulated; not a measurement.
{"formula": "Ba4Zr3TiO12", "space_group": "I4mm", "property": "point defect", "of": {"defect": "Zr vacancy", "site": ["Zr", "2a", 0, 0, 0.2465]}, "method": {"name": "r²SCAN supercell at one k-point, searched from several starting structures in PBEsol, corrected for its size, and set against HSE06's band edges", "program": "VASP 6.6.1, with our DFT code for the band edges and the permittivity, our DFT code for the search for higher spins, and pydefect 0.10.1 for the correction", "known_error": "This sort of defect wasn't checked systematically, but donors' levels deeper than 0.1 eV were 0.4 eV from measured ones on average, and anion vacancies' 0.6 eV; formation energies were 0.5 eV off for Schottky and Frenkel pairs, nearly all in halides, and a like calculation of neutral oxygen vacancies was 0.8 eV off."}, "notes": ["At a charge of −2 or above, the vacancy's holes can bond the anions around it in many ways. So further starting structures brought those anions together, or moved one towards the empty site. The most promising new structures, if any, were also relaxed in r²SCAN, and count where it finds them clearly lower. A still lower one isn't ruled out.", "The remaining notes are on the crystal's structure and ground state.", "In a wide-gap oxide of Ti, V, Nb, Ta, Mo or W, the gap in r²SCAN is typically 0 to 15% below the measured edge of absorption, by our tests."], "caution": "Some of these results are doubtful; see the notes after them.", "values": {"host_band_gap_eV": 4.15, "stable_charges": null, "transition_levels": [{"charges": "+4/+3", "above_valence_band_eV": null, "below_conduction_band_eV": null}, {"charges": "+3/+2", "above_valence_band_eV": null, "below_conduction_band_eV": null}, {"charges": "+2/0", "above_valence_band_eV": null, "below_conduction_band_eV": null}, {"charges": "0/-4", "above_valence_band_eV": 1.3, "below_conduction_band_eV": 2.85}], "formation_energy_with_fermi_level_at_valence_band_top_eV": {"+4": null, "+3": 2.22, "+2": null, "+1": 4.38, "0": 5.42, "-1": 7.05, "-2": 8.88, "-4": 10.6}, "formation_energy_with_fermi_level_in_mid_gap_eV": 2.3, "growth_for_these_energies": {"favours_the_defect": "most", "chemical_potentials_from_elements_at_0_K_eV": {"Zr": -9.82}, "in_equilibrium_with": ["the phases into which the crystal would decompose, in its place", "O₂ gas at 1000 K and 1 bar", "solid BaTiO₃ from the Materials Project", "solid BaZrO₃ from the Materials Project", "solid Ba₂TiO₄ from the Materials Project"]}, "opposite_growth": {"chemical_potentials_from_elements_at_0_K_eV": {"Zr": -1.2}, "in_equilibrium_with": ["the phases into which the crystal would decompose, in its place", "solid BaTiO₃ from the Materials Project", "solid BaZrO₃ from the Materials Project", "solid Ba₂TiO₄ from the Materials Project", "solid Ti₂O from the Materials Project"], "adds_to_formation_energy_eV": 8.61}, "unpaired_electrons": {"+4": 2, "+3": 1, "+2": null, "0": 0, "-4": 0}}, "structure": {"cell": {"a": 8.302, "c": 8.323}, "sites": [["Ba", "8c", 0.2495, 0.2495, 0], ["Zr", "2a", 0, 0, 0.2465], ["Zr", "4b", 0, 0.5, 0.2521], ["Ti", "2a", 0, 0, 0.7446], ["O", "2a", 0, 0, -0.0012], ["O", "2a", 0, 0, 0.5141], ["O", "4b", 0, 0.5, 0.0032], ["O", "8d", 0.2421, 0, 0.7533], ["O", "8d", 0.25, 0, 0.2558]], "relaxed_in": "r²SCAN", "starting_structure": "an ordered model of a disordered alloy, made by putting other elements into a structure from the Materials Project or the Crystallography Open Database and relaxing it with the learned potential PET-OMat"}, "ground_state": {"method": "r²SCAN", "program": "our DFT code", "energy_above_hull_meV_per_atom": 10, "magnetic_order": "none"}, "notes_on_the_results": {"notes": ["By its imaginary polar vibration the perfect crystal would distort at 0 K, and these numbers are for the undistorted form.", "Charges from +4 to −4 were calculated, in a supercell of 80 atoms whose images lie 11.7 Å apart. There, at one mean-value k-point, away from Γ, VASP relaxed 62 defect structures with PBEsol, and then, with r²SCAN, the best at each charge that the defect held. A relaxation stops, often at its first step in the second functional, once it is predicted to gain under 4 meV more in the first or 8 meV in the second, and that gain is counted. One that runs out of steps may have up to 50 meV left. The size correction (after Kumagai and Oba) uses a static permittivity taken as 75 to over 200 by axis. In our DFT code's perturbation theory with r²SCAN a polar vibration is imaginary, at 68i cm⁻¹, so the crystal has no static permittivity of its own, and that vibration is taken as real and very soft. Of two sites it is on the one that is lowest at a charge of −4, by 0.04 eV in PBEsol. Its other charges were started only there, and on another site its levels may differ.", "Aligned by the mean electrostatic potential, HSE06's valence-band top lies 0.72 eV below r²SCAN's, and its conduction-band bottom 0.38 eV above r²SCAN's, whose gap is 3.05 eV with the supercell's settings. Unless it is said below, a deep level stays put while those edges move, so its depth changes by that edge's shift.", "The level (0/−4) takes more than one electron at once (negative U), and there the charge −1 lies 0.34 eV higher, −2 lies 0.87 eV higher and −3 lies 0.33 eV higher with its hole self-trapped (and its self-interaction taken out). It isn't clear whether one of its orbitals shifts with a band edge from r²SCAN to HSE06, which leaves its donor level unsettled.", "At a charge of −4, its 6 nearest O (at first 2.06 to 2.23 Å away) move about 0.15 Å outwards. At a charge of 0, one O atom nearby moves 1.9 Å, into the empty site, and then has 2 O at 1.47 Å. At a charge of +3, with one unpaired electron and 74% of the atoms' spin on two O, one O atom nearby moves 1.8 Å, and then has 2 O at 1.44 Å, while one other O atom moves 1.3 Å, and 5 atoms have between them formed 3 O–O bonds of 1.37 to 1.45 Å. At a charge of +4, with two unpaired electrons and 74% of the atoms' spin on three O, one O atom nearby moves 1.8 Å, and then has 2 O at 1.40 Å, while one other O atom moves 1.5 Å, and 5 atoms have between them formed 3 O–O bonds of 1.30 to 1.41 Å.", "At a charge of +2 it or the atoms near it can rearrange, but the best such structure that was found seems to miss being stable by 0.71 eV (which isn't settled) where it comes nearest: one O atom nearby moves 2.3 Å, into the empty site, and then has 2 O at 1.40 Å.", "These energies put the crystal 10 meV per atom above its competing phases of other formulas, which is within the functional's error, so it is taken as level with them, which narrows the chemical potentials' range or fixes them.", "Where a closed shell's last filled and first empty orbitals lay close in energy and were at least partly localised, our DFT code relaxed it in r²SCAN both without spin and as a triplet. For the charge of +4, where they lay 0.30 eV apart, the triplet was then relaxed in VASP too, and there it lies 0.24 eV lower than the closed shell, and so takes its place. For the charge of +2, where they lay 0.02 eV apart, the triplet lies 0.29 eV higher than the closed shell once the spread carriers have moved with the band edges (0.43 eV lower before). So the spin at +2 is unsure in r²SCAN. No state with opposed spins and no net moment was sought.", "For the charge of +2 the higher spin is passed over only for how its spread carriers are counted. With the true, wider gap the defect might hold them otherwise than in r²SCAN, and that spin might then be the lower. So the energy at a charge of +2 turns on that, and isn't settled.", "At a charge of 0 the defect can capture an electron from the conduction-band bottom, which frees 2.52 eV. Its luminescence isn't settled, since with the atoms held the charge of −1 didn't stay on the defect, so these numbers are only for information. The atoms then move, by 5.8 amu^½ Å in mass-weighted distance, and give 2.80 eV to phonons, which is more than that, so it gives off no light. Of that relaxation, 0.28 eV is the correction for the cell's size, mostly for the ions' polarisation beyond it. The motion and its forces are only those within the cell. By the forces that set off that motion, the phonons' mean energy is 21 meV, and so the Huang–Rhys factor is 136. The two states' parabolas cross 0.01 eV up, which is the classical barrier to capture without light. Any error in HSE06's gap passes into these energies. This capture is at the level (0/−1), 1.63 eV above the valence-band top and 2.52 eV below the conduction-band bottom. That isn't among the levels above, since the state at a charge of −1 seems to miss being stable by 0.34 eV (which isn't settled) where it comes nearest. In that state, with one unpaired electron and 90% of the atoms' spin on two O, one O atom nearby moves 1.4 Å, and then has 1 O at 1.35 Å.", "This method gives each carrier all of its band edge's move from r²SCAN to HSE06, or none of it, though a carrier may really take a part. Carriers that several atoms near the defect share are given none, which may leave the calculated state too low at a charge of +4, +3, +2 and +1. So the energy at a charge of +4 or +2 turns on that, and isn't settled. That leaves the list of stable charges and the level (+4/+3) unsettled.", "The closed shell at a charge of +2 came out unstable beside a stable open one, from whose structure it wasn't started. So a lower form or spin of it may have been missed, and its energy and levels aren't settled.", "These numbers aren't settled, and are only for information. The charges that came out stable are +4, +3, 0 and −4.", "With the Fermi level at the valence-band top, the formation energy is 9.64 eV at a charge of −3. By these runs that charge is never stable.", "O₂ is taken as no richer than at 1000 K and 1 bar, and all else is at 0 K. With the Fermi level less than 1.50 eV below the conduction-band bottom its energy is below zero, so it would form until it had pushed the Fermi level back.", "Each charge's spin was chosen at a k-point that splits degenerate levels, and in PBEsol unless another came close there or a triplet was run as above, so a higher one may be the true one. Only the nearest neighbours are listed, so longer bonds may be left out. In such a compound of Ti, HSE06's gap may be too wide as well as too narrow, and the levels' depths err with it. The edges' error also passes into the formation energies of charged states, and of those with a shallow or localised carrier.", "At one or more charges, the potentials at the distant atoms, on which the correction for the supercell's size is aligned, disagree among themselves. So that correction is unusually uncertain there, and the values that it's likeliest to spoil aren't given."]}, "run_times": {"this_property": ["Our DFT code, r²SCAN single point, 2 runs (20 atoms): 13 s (32 k-points) and 26 s (192 k-points) on 4 vCPUs (AMD EPYC).", "Our DFT code, HSE06 single point with band energies (20 atoms, 3×3×3 k-mesh, bands at 1 k-point): 29 s on 16 vCPUs (AMD EPYC).", "Our DFT code, r²SCAN single point with band energies (20 atoms, 4×4×4 k-mesh, bands at 4 k-points): 9 s on 4 vCPUs (AMD EPYC).", "Our DFT code, r²SCAN DFPT Γ-point phonons, permittivity and Born charges with their ground state (20 atoms, 32 k-points, further k-points of its own for the field's response): 47 s on 16 vCPUs (AMD EPYC).", "pydefect, finite-size charge corrections, 67 runs: 2 to 7 s each on 4 vCPUs (AMD EPYC), summing to 3.0 min.", "Our DFT code, r²SCAN relaxation of a supercell's atoms, to compare its spins, 4 runs (79 atoms, 1 k-point): from 83 s (3 steps) to 14 min (spin-polarised, 14 steps) on 4 vCPUs (Intel Xeon), summing to 25 min.", "Its runs, timed or not, include those on the perfect crystal, and any on an element, but not those behind its hull of competing phases."]}}